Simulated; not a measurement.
{"formula": "K2Ag2PuTe4", "space_group": "C2/m", "property": "Bader charges", "method": {"name": "r²SCAN+rVV10, with Bader's analysis of the density", "program": "our DFT code", "known_error": "In our tests on over 100 crystals, our DFT code's and VASP's mean charges of an element differed by 0.01 e in the median, and by about 0.3 e at most, in perchlorates, where our DFT code's match a calculation with all the electrons."}, "notes": ["Sites are numbered by element in the order of the structure's list, and are given only where an element's atoms differ by 0.05 e or more.", "A Bader charge is not an oxidation state: in a salt it's usually smaller, and in an alloy it also counts how the atoms share the space.", "Our own script averages the atoms' charges, and gives any maximum of the density on a bond between two like atoms of a non-metal or metalloid to those atoms.", "The values leave out spin–orbit coupling.", "The remaining notes are on the crystal's structure and ground state.", "A partly filled 5f shell has several states in r²SCAN, and a calculation can end in one that is up to 0.1 eV per atom above the lowest, with another gap and another ranking of the magnetic orders.", "The ground state's band edges weren't searched for again with spin–orbit coupling, so its gap with that may be too wide. The ground state's two gaps alone don't show whether spin–orbit coupling has inverted the bands.", "r²SCAN+rVV10 can choose the wrong magnetic order, or give one to a crystal that really has none."], "caution": "The crystal's structure or ground state is in some doubt; see the notes after the results.", "structure": {"cell": {"a": 16.191, "b": 4.457, "c": 8.362, "beta": 110.42}, "sites": [["K", "4i", 0.1327, 0, 0.5733], ["Ag", "4i", 0.3154, 0, 0.0129], ["Pu", "2a", 0, 0, 0], ["Te", "4i", 0.1987, 0, 0.2057], ["Te", "4i", 0.4881, 0, 0.2475]], "relaxed_in": "r²SCAN+rVV10", "starting_structure": "a calculated one from the Alexandria database"}, "values": {"mean_charges_e": {"K": 0.8, "Ag": 0.08, "Pu": 1.62, "Te": -0.84}, "charges_of_unlike_sites_e": {"Te1": -0.73, "Te2": -0.96}, "mean_basin_volumes_Å3": {"K": 22.1, "Ag": 21.9, "Pu": 21.9, "Te": 43.2}}, "ground_state": {"method": "r²SCAN+rVV10", "program": "our DFT code", "energy_above_hull_meV_per_atom": 0, "magnetic_order": "antiferromagnetic"}, "notes_on_the_results": {"notes": ["The remaining notes are on the crystal's structure and ground state.", "The ground state's moments on plutonium are the spins alone, without the orbital moments that spin–orbit coupling brings. The real moments on plutonium, and their order, may be quite different, or they may vanish.", "In r²SCAN+rVV10, a gap as narrow as this crystal's is often half the real one, or less."]}, "run_times": {"this_property": ["Our DFT code, r²SCAN+rVV10 single point with Bader charges (18 atoms, 80 k-points, spin-polarised): 5.0 min on 16 vCPUs (AMD EPYC)."]}}